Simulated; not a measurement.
{"formula": "LaRuH5", "space_group": "Immm", "property": "spin–orbit splittings at the band edges", "method": {"name": "r²SCAN with spin–orbit coupling", "program": "dft", "known_error": "In our tests on 11 semiconductors with no atom heavier than tellurium, r²SCAN's split-off energies were typically 5% under the measured ones (in Carrier and Wei, arXiv:cond-mat/0403409), while its gaps are usually too narrow, and its spin splittings have had only one test against measurement (Sakano et al., arXiv:1205.3005)."}, "notes": ["The bands, and so the gap, were made self-consistent with spin–orbit coupling, with no atom moved.", "The crystal has an inversion, which with time reversal keeps every level twofold, so no band's spins are split.", "Coordinates of k are in the reciprocal axes of the conventional cell."], "structure": {"cell": {"a": 3.709, "b": 5.182, "c": 6.998}, "sites": [["La", "2a", 0, 0, 0], ["Ru", "2c", 0.5, 0.5, 0], ["H", "2d", 0.5, 0, 0.5], ["H", "8l", 0, 0.24, 0.3368]], "relaxed_in": "r²SCAN", "starting_structure": "a calculated one from the Alexandria database"}, "values": {"r²SCAN_gap_without_the_coupling_eV": 0.54, "r²SCAN_gap_with_the_coupling_eV": 0.54, "valence_top_at": "zone-boundary point k = (0, 0, 1)", "conduction_bottom_at": "zone-boundary point k = (0.5, 0.5, 0)", "valence_spin_splitting_meV": 0, "valence_spin_splitting_coefficient_α_eV_Å": 0, "conduction_spin_splitting_meV": 0, "conduction_spin_splitting_coefficient_α_eV_Å": 0}, "ground_state": {"method": "r²SCAN", "program": "dft", "energy_above_hull_meV_per_atom": 44, "magnetic_order": "none"}, "notes_on_the_results": {"notes": ["Without the coupling, neither edge is a threefold level that lies clear of the other bands, so no split-off energy is given.", "The remaining notes are on the crystal's structure and ground state.", "The crystal lies 44 meV per atom above another structure of this formula, one built by analogy with a form of LaMgH₅, in space group P2_1/m.", "At its size, the gap in r²SCAN is typically 20 to 40% too narrow, by our tests, and can be under half the real one."]}, "run_times": {"this_property": ["r²SCAN+SOC single point with band energies (7 atoms, 240 k-points, with a search for the band edges over many further k-points): 7 s on 16 vCPUs (Intel Xeon)."]}}